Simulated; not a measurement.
{"subject": "A step of wet etching: the Ga–As bond of GaCl₂(H₂O)–AsH₂, attacked in water by Br₂, as an oxidant, with 3 further water molecules", "context": "The cluster is a free molecule that stands for one site of GaAs, with no lattice to hold it. A metal starts with at most four neighbours here, fewer than it has in many solids, and so may react far more easily than its film. Its levels include its uptake of water, which is taken to be fast, so they aren't like for like with a nonmetal's. It can take up only the case's own few waters, which it shares with any second metal, so it may still have too few. The etchant is met in bromine water, and HBr with an oxidant. Clusters and etchants are crossed systematically, so this needn't be a workable etch, and one step's rate isn't a film's etch rate.", "cluster_smiles": "[OH2]->[Ga:1]([Cl])([Cl])[AsH2:2]", "etchant_smiles": "[Br:3][Br:4]", "numbered_atoms": "1 is the centre, 2 leaves it, and 3 or an atom like it attacks, and parts from 4. Protons on N, O, S and halogens are free to move, so the names are of the starting forms.", "total_charge": 0, "method": {"search": "A learned potential (OrbMol-v2), with a correction for the solvent that we fitted to DFT, searched at random for the complexes, intermediates and saddles, with protons passing directly or by way of the other molecules. It kept only paths on which the named etchant breaks the named bond, though a water may bind the centre too, and which leave the cluster's other bonds whole. So an attack by another of the molecules, on another bond or on a capping group may be faster. Most of that search ran on a quicker network that we taught to copy the potential, which then refined the lowest. A second search tried more of the waters on each metal, and other ways of sharing them and their protons, at the minima and saddles of the likelier paths, and a third did so again at those that then seemed to decide the barrier. DFT converged those that seemed clearly lower, and ωB97M-V chose among them. B3LYP-D4 binds each of a metal's ligands about 10 kJ/mol more weakly than ωB97M-V. That, and its liking for H₃O⁺, were then allowed for in choosing those forms, the paths and the side wells. All structures are closed shells, so no path by way of radicals, or of the solid's own electrons and holes, was searched.", "structures_and_vibrations": "B3LYP-D4 in PySCF, in a C-PCM continuum of water with SMD's radii (but at least 2 Å for metals), then converged the lowest candidates, followed each saddle downhill to both its ends by relaxations in short steps, and gave the vibrations, by differences of its forces. Its basis is def2-SVP on H to F, and def2-TZVP on heavier atoms without the main groups' f functions, with diffuse functions on N, chalcogens and halogens. Every structure, vibration and energy here is from DFT or beyond. ", "energies": "Final energies are single points by PySCF, in the def2-TZVPD basis with density fitting, in SMD's continuum of water at 25 °C, with SMD18's radii for Br and I and at least 2 Å for each metal. Elements past Kr have def2's scalar-relativistic core potentials, and there is no other relativity, no spin–orbit coupling and no counterpoise correction. The second continuum is C-PCM, with 1.2 times the van der Waals radii (1.32 Å for H, and at least 2.4 Å for metals) and no surface tensions. The values in a vacuum are on the same structures. There most ions with two or more negative charges don't bind their last electrons, which only the basis holds in. CCSD(T) is a composite estimate of its basis limit in a vacuum, with ωB97M-V's solvation energy added: Hartree–Fock in quadruple zeta, MP2's correlation extrapolated from triple and quadruple zeta (both by PySCF), and Psi4's DLPNO-CCSD(T) less its local MP2 in triple zeta, with its normal cut-offs, but for a tight one on pairs and looser ones on triples. The bases are jun-cc-pV(n+d)Z for H, B to F and Al to Cl, cc-pwCVnZ for the d block, and aug-cc-pwCVnZ less its highest diffuse shell for the heavier p block, with core potentials from Cu on. The d block's outer cores and the heavier p block's d shells are correlated, and other cores are frozen. On 14 small reactions of ours, the local approximation was 0.014 eV (0.6% of their mean size) from canonical CCSD(T) on average, and at most 0.04 eV (3%), and bound every complex a little too weakly.", "charges_and_bond_orders": "Charges, Wiberg's bond orders (both in intrinsic atomic orbitals) and frontier levels are ωB97M-V's in SMD. Atoms are numbered by their lines in that point's own structure, and angles are in degrees.", "free_energies": "A free energy adds to each method's energy the zero-point and thermal terms of a rigid rotor and harmonic oscillator, with Grimme's free-rotor entropy for soft modes, at 1 mol/L. Each state is the lowest arrangement that was found for it, with no symmetry number or entropy of conformers, so values are for one bond. Changes of conformer and of hydrogen bonds, the moves of protons away from an intermediate's centre or within the reactants' and products' complexes, and a metal's uptake of water are all taken to be fast.", "barriers_and_rates": "The barrier is the largest rise in free energy along the path, from the separate reactants, their complex, or any intermediate that is reached before that rise's top. B3LYP-D4, with estimated thermal terms, judges which minima off the path are so reached. But where such a minimum seemed deep enough to raise the barrier, and its way in lay within about 30 kJ/mol of that top, ωB97M-V at 25 °C settles it for all methods. Every method's barrier is along the path that is lowest by ωB97M-V, which needn't be its own lowest. Rates are Eyring's, with no tunnelling or recrossing. The continuum is that of pure water at 25 °C at every temperature, which is a rough stand-in for a hot or concentrated bath, and its own entropy is counted in the energy. Bringing molecules together costs a gas's entropy here, so a barrier from the separate reactants probably grows too fast with temperature, by roughly 15 kJ/mol in 100 K, and these rates give no reliable activation energy."}, "known_errors": "These calculations missed their check against measurements, in every method. On 31 measured rates of molecules in water, ωB97M-V's barriers are 13 kJ/mol (17%) off on average, which is over a hundredfold in rate. It orders 49 of 53 clearly different pairs of molecules' rates rightly, but its differences are about as far off as the measured ones are large. Against 19 etch rates of Si, Ge and their compounds, each taken as one site's barrier, it's 27 kJ/mol (30%) off, and orders only 16 of 21 clear pairs rightly, so it doesn't predict selectivities. Its 22 activation energies are 30 kJ/mol (51%) too low on average. No molecule tested an oxidation, fluoride's attack on Si, or any bond of Si or Ge but Si–O, and nothing tested HfO₂, ZrO₂, a low-k film or any III–V compound but AlN. For metals, ωB97M-V's barriers are 15 kJ/mol (29%) too low on average for eight exchanges on dissolved Al and Ga. Against nine etch rates of metals' oxides they are 44 (54%) too low, and order only 8 of 14 clear pairs rightly. The products' complex is the lowest oxidised form that was found, which may lie further steps beyond the last saddle. In our own tests, three new searches in place of the one, with an earlier and less thorough way of following them up, moved 102 barriers by 4 kJ/mol (6%) on average, 13 of them by over 10, and by at most 26. Converging and vibrating the structures again in a triple-zeta basis on every atom moved 21 smaller cases' barriers by 1.2 kJ/mol (1.4%) on average, and by at most 4. The forces leave out the grid's response. Adding it, on a finer grid, moved 34 structures' free energies by 0.3 kJ/mol on average (0.4% of a typical barrier), and by at most 3.", "separate_reactants": {"about": "The zero of every level is the cluster alone at 1 mol/L, and the etchant together with its waters at 1 mol/L, each in the continuum. Its metal has taken up no more water there, so the other levels include any that it then binds.", "cluster": {"centre": "Ga2", "centre's_charge": 0.76, "centre's_neighbours": [{"atoms": "Ga2–As5", "group": "AsH₂, which leaves", "length_ang": 2.421, "bond_order": 0.99, "charge": -0.07}, {"atoms": "Ga2–O1", "group": "OH₂", "length_ang": 2.053, "bond_order": 0.36, "charge": -0.67, "hydrogen_bonds_accepted": 0, "angle_from_the_leaving_atom": 109}, {"atoms": "Ga2–Cl3", "group": "Cl", "length_ang": 2.235, "bond_order": 0.81, "charge": -0.44, "hydrogen_bonds_accepted": 0, "angle_from_the_leaving_atom": 119}, {"atoms": "Ga2–Cl4", "group": "Cl", "length_ang": 2.241, "bond_order": 0.8, "charge": -0.45, "hydrogen_bonds_accepted": 0, "angle_from_the_leaving_atom": 119}], "highest_filled_eV": -9.093, "lowest_empty_eV": 0.438}, "etchant_with_its_waters": {"molecules": "Br₂ + 3 H₂O", "highest_filled_eV": -10.141}}, "mechanism": "oxidation in several steps", "lowest_path_found": [{"point": "the reactants' complex", "molecules": "AsGaH₄OCl₂ + Br₂ + 3 H₂O", "free_energy_at_25_C_kJ_per_mol": {"ωB97M-V": 7.3, "PBE0-D3(BJ)": -1.1, "r²SCAN-D4": 0.6, "LC-ωPBE-D3(BJ)": 0.6, "ωB97M-V in C-PCM": 1.8}, "energy_without_thermal_terms_by_ωB97M-V_kJ_per_mol": -51.5, "centre": "Ga2", "centre's_charge": 0.73, "centre's_neighbours": [{"atoms": "Ga2–As5", "group": "AsH₂, which leaves", "length_ang": 2.426, "bond_order": 0.97, "charge": -0.09}, {"atoms": "Ga2–O1", "group": "OH₂", "length_ang": 1.989, "bond_order": 0.42, "charge": -0.71, "hydrogen_bonds_accepted": 0, "angle_from_the_leaving_atom": 108}, {"atoms": "Ga2–Cl3", "group": "Cl", "length_ang": 2.243, "bond_order": 0.79, "charge": -0.45, "hydrogen_bonds_accepted": 0, "angle_from_the_leaving_atom": 121}, {"atoms": "Ga2–Cl4", "group": "Cl", "length_ang": 2.247, "bond_order": 0.79, "charge": -0.45, "hydrogen_bonds_accepted": 0, "angle_from_the_leaving_atom": 117}], "imaginary_modes_counted_as_real_per_cm": ["41i"]}, {"point": "saddle 1", "what": "Between the two ends of its descents, As5–Br6 forms and Br6–Br7 breaks.", "unstable_mode_per_cm": "51i", "that_mode_mostly_changes": ["As5–Br6"], "free_energy_at_25_C_kJ_per_mol": {"ωB97M-V": 9.4, "PBE0-D3(BJ)": 4.8, "r²SCAN-D4": 11.0, "LC-ωPBE-D3(BJ)": 0.9, "ωB97M-V in C-PCM": 2.7}, "energy_without_thermal_terms_by_ωB97M-V_kJ_per_mol": -46.5, "centre": "Ga2", "centre's_charge": 0.75, "centre's_neighbours": [{"atoms": "Ga2–As5", "group": "AsH₂, which leaves", "length_ang": 2.427, "bond_order": 0.96, "charge": -0.11}, {"atoms": "Ga2–O1", "group": "OH₂", "length_ang": 1.967, "bond_order": 0.44, "charge": -0.72, "hydrogen_bonds_accepted": 0, "angle_from_the_leaving_atom": 107}, {"atoms": "Ga2–Cl3", "group": "Cl", "length_ang": 2.243, "bond_order": 0.79, "charge": -0.45, "hydrogen_bonds_accepted": 0, "angle_from_the_leaving_atom": 121}, {"atoms": "Ga2–Cl4", "group": "Cl", "length_ang": 2.25, "bond_order": 0.78, "charge": -0.46, "hydrogen_bonds_accepted": 0, "angle_from_the_leaving_atom": 116}], "other_changing_bonds": [{"atoms": "As5–Br6", "length_ang": 3.822, "bond_order": 0}]}, {"point": "intermediate 1", "what": "an intermediate with the bond whole, and no new group other than water on the metal, after the oxidant has split", "molecules": "AsGaH₈O₃BrCl₂⁺ + Br⁻ + H₂O", "free_energy_at_25_C_kJ_per_mol": {"ωB97M-V": -158.9, "PBE0-D3(BJ)": -154.1, "r²SCAN-D4": -160.6, "LC-ωPBE-D3(BJ)": -166.5, "ωB97M-V in C-PCM": -155.8}, "energy_without_thermal_terms_by_ωB97M-V_kJ_per_mol": -236.2, "centre": "Ga2", "centre's_charge": 0.94, "centre's_neighbours": [{"atoms": "Ga2–As5", "group": "AsH₂(Br), which leaves", "length_ang": 2.822, "bond_order": 0.38, "charge": 0.47}, {"atoms": "Ga2–O1", "group": "OH₂", "length_ang": 2.064, "bond_order": 0.35, "charge": -0.68, "hydrogen_bonds_accepted": 0, "angle_from_the_leaving_atom": 88}, {"atoms": "Ga2–Cl3", "group": "Cl", "length_ang": 2.286, "bond_order": 0.71, "charge": -0.46, "hydrogen_bonds_accepted": 0, "angle_from_the_leaving_atom": 82}, {"atoms": "Ga2–Cl4", "group": "Cl", "length_ang": 2.274, "bond_order": 0.74, "charge": -0.46, "hydrogen_bonds_accepted": 0, "angle_from_the_leaving_atom": 92}, {"atoms": "Ga2–O8", "group": "OH₂", "length_ang": 2.069, "bond_order": 0.35, "charge": -0.68, "hydrogen_bonds_accepted": 0, "angle_from_the_leaving_atom": 84}, {"atoms": "Ga2–O10", "group": "OH₂", "length_ang": 1.99, "bond_order": 0.41, "charge": -0.69, "hydrogen_bonds_accepted": 0, "angle_from_the_leaving_atom": 170}]}, {"point": "saddle 2", "what": "Between the two ends of its descents, Ga2–As5 breaks.", "unstable_mode_per_cm": "81i", "that_mode_mostly_changes": ["Ga2–As5"], "free_energy_at_25_C_kJ_per_mol": {"ωB97M-V": -163.2, "PBE0-D3(BJ)": -153.8, "r²SCAN-D4": -160.6, "LC-ωPBE-D3(BJ)": -165.2, "ωB97M-V in C-PCM": -157.9}, "energy_without_thermal_terms_by_ωB97M-V_kJ_per_mol": -235.3, "note": "By ωB97M-V, with the thermal terms, it lies under a neighbouring minimum, and so is no barrier from that side.", "centre": "Ga2", "centre's_charge": 1.04, "centre's_neighbours": [{"atoms": "Ga2–As5", "group": "AsH₂(Br), which leaves", "length_ang": 3.508, "bond_order": 0.1, "charge": 0.39}, {"atoms": "Ga2–O1", "group": "OH₂", "length_ang": 2.023, "bond_order": 0.38, "charge": -0.68, "hydrogen_bonds_accepted": 0, "angle_from_the_leaving_atom": 74}, {"atoms": "Ga2–Cl3", "group": "Cl", "length_ang": 2.262, "bond_order": 0.77, "charge": -0.45, "hydrogen_bonds_accepted": 0, "angle_from_the_leaving_atom": 95}, {"atoms": "Ga2–Cl4", "group": "Cl", "length_ang": 2.245, "bond_order": 0.79, "charge": -0.43, "hydrogen_bonds_accepted": 0, "angle_from_the_leaving_atom": 75}, {"atoms": "Ga2–O8", "group": "OH₂", "length_ang": 1.949, "bond_order": 0.45, "charge": -0.69, "hydrogen_bonds_accepted": 0, "angle_from_the_leaving_atom": 163}, {"atoms": "Ga2–O9", "group": "OH₂", "length_ang": 2.062, "bond_order": 0.36, "charge": -0.68, "hydrogen_bonds_accepted": 0, "angle_from_the_leaving_atom": 75}], "other_imaginary_modes_counted_as_real_per_cm": ["12i"]}, {"point": "the products' complex", "molecules": "GaH₂OBrCl₂ + AsH₂Br + 3 H₂O", "free_energy_at_25_C_kJ_per_mol": {"ωB97M-V": -200.8, "PBE0-D3(BJ)": -201.0, "r²SCAN-D4": -199.9, "LC-ωPBE-D3(BJ)": -209.0, "ωB97M-V in C-PCM": -199.1}, "energy_without_thermal_terms_by_ωB97M-V_kJ_per_mol": -272.0, "centre": "Ga2", "centre's_charge": 0.85, "centre's_neighbours": [{"atoms": "Ga2–As5", "group": "AsH₂(Br), which leaves", "length_ang": 4.089, "bond_order": 0, "charge": 0.36}, {"atoms": "Ga2–Cl3", "group": "Cl", "length_ang": 2.2, "bond_order": 0.83, "charge": -0.41, "hydrogen_bonds_accepted": 0}, {"atoms": "Ga2–Cl4", "group": "Cl", "length_ang": 2.217, "bond_order": 0.79, "charge": -0.39, "hydrogen_bonds_accepted": 0}, {"atoms": "Ga2–Br7", "group": "Br", "length_ang": 2.348, "bond_order": 0.9, "charge": -0.35, "hydrogen_bonds_accepted": 0}, {"atoms": "Ga2–O10", "group": "OH₂", "length_ang": 1.91, "bond_order": 0.49, "charge": -0.72, "hydrogen_bonds_accepted": 0}]}], "barrier": {"at_25_C_kJ_per_mol": {"ωB97M-V": 9.4, "PBE0-D3(BJ)": 5.8, "r²SCAN-D4": 11.0, "LC-ωPBE-D3(BJ)": 1.3, "ωB97M-V in C-PCM": 2.7}, "range_over_the_methods_kJ_per_mol": 9.7, "that_range_as_percent_of_ωB97M-V's_barrier": 103, "by_ωB97M-V_it_runs": "from the separate reactants to saddle 1", "its_parts_by_ωB97M-V_kJ_per_mol": {"energy_in_a_vacuum": -116.8, "the_continuum": 70.3, "zero_point_energy": 2.6, "thermal_enthalpy": 1.4, "minus_T_times_entropy": 52.0}, "the_same_rise_by_the_structures'_B3LYP-D4_kJ_per_mol": 7.1}, "rates": [{"celsius": 25, "barrier_by_ωB97M-V_kJ_per_mol": 9.4, "log10_of_the_rate_per_second_with_1_mol_per_L_of_etchant": {"ωB97M-V": 11.1, "PBE0-D3(BJ)": 11.8, "r²SCAN-D4": 10.9, "LC-ωPBE-D3(BJ)": 12.6, "ωB97M-V in C-PCM": 12.3}}, {"celsius": 80, "barrier_by_ωB97M-V_kJ_per_mol": 20.2, "log10_of_the_rate_per_second_with_1_mol_per_L_of_etchant": {"ωB97M-V": 9.9, "PBE0-D3(BJ)": 10.6, "r²SCAN-D4": 9.7, "LC-ωPBE-D3(BJ)": 11.2, "ωB97M-V in C-PCM": 10.9}}], "net_reaction": {"about": "That bond's reaction with the neutral reagent, between separate molecules in the continuum with no explicit water, each at 1 mol/L but for water, which is pure. The path's own products may differ from these, as by taking up water. Against eight measured equilibria, ωB97M-V's net reactions are 28 kJ/mol (109%) too favourable for the four in which HF replaces a borate's OH, and 6 (47%) off on average for the rest.", "smiles": "BrBr + [OH2]->[Ga]([Cl])([Cl])[AsH2] >> [AsH2]Br + [OH2]->[Ga]([Cl])([Cl])[Br]", "free_energy_at_25_C_kJ_per_mol": {"ωB97M-V": -205.1, "PBE0-D3(BJ)": -199.2, "r²SCAN-D4": -203.6, "LC-ωPBE-D3(BJ)": -206.9, "CCSD(T)": -200.1, "ωB97M-V in C-PCM": -194.5}, "energy_without_thermal_terms_by_ωB97M-V_kJ_per_mol": -205.1}, "other_saddles_or_held_points": {"about": "These are the structures' own B3LYP-D4 energies, with no thermal terms, above the reactants' complex. None is on the paths above.", "list": [{"between": ["the products' complex", "an intermediate with the bond whole, and a new group other than water on the metal, after the oxidant has split"], "is_a_saddle": true, "energy_kJ_per_mol": -142.7, "changing_bonds_ang": ["Ga–As 3.04"]}, {"between": ["the products' complex", "an intermediate with the bond whole, and a new group other than water on the metal, after the oxidant has split"], "is_a_saddle": true, "energy_kJ_per_mol": -139.0, "changing_bonds_ang": ["Ga–As 3.22"]}, {"between": ["an intermediate with the bond whole, and a new group other than water on the metal, after the oxidant has split", "an intermediate with the bond whole, and a new group other than water on the metal, after the oxidant has split"], "is_a_saddle": true, "energy_kJ_per_mol": -130.3, "changing_bonds_ang": ["O–H 1.25", "O–H 1.17"]}, {"between": ["an intermediate with the bond whole, and no new group other than water on the metal, after the oxidant has split", "an intermediate with the bond whole, and a new group other than water on the metal, after the oxidant has split"], "is_a_saddle": true, "energy_kJ_per_mol": -129.9, "changing_bonds_ang": ["Ga–Br 2.81", "As–Br 2.92"]}, {"between": ["an intermediate with the bond whole, and a new group other than water on the metal, after the oxidant has split", "an intermediate with the bond whole, and a new group other than water on the metal, after the oxidant has split"], "is_a_saddle": true, "energy_kJ_per_mol": -125.5, "changing_bonds_ang": ["As–Br 3.23", "O–H 1.52", "O–H 1.04"]}, {"between": ["the products' complex", "a side reaction's product"], "is_a_saddle": true, "energy_kJ_per_mol": -119.9, "changing_bonds_ang": ["Ga–Cl 3.14"]}, {"between": ["the products' complex", "an intermediate with the bond whole, and no new group other than water on the metal, after the oxidant has split"], "is_a_saddle": true, "energy_kJ_per_mol": -110.4, "changing_bonds_ang": ["Ga–As 2.54", "Ga–Br 2.78", "As–Br 2.85"]}, {"between": ["an intermediate with the bond whole, and no new group other than water on the metal, after the oxidant has split", "an intermediate with the bond whole, and a new group other than water on the metal, after the oxidant has split"], "is_a_saddle": true, "energy_kJ_per_mol": -101.3, "changing_bonds_ang": ["Ga–Br 3.28", "As–Br 2.82", "O–H 1.43", "O–H 1.06", "O–H 1.10", "O–H 1.34"]}, {"between": ["an intermediate with the bond whole, and no new group other than water on the metal, after the oxidant has split", "an intermediate with the bond whole, and no new group other than water on the metal, after the oxidant has split"], "is_a_saddle": false, "energy_kJ_per_mol": -96.4, "changing_bonds_ang": ["As–Br 4.79"]}, {"between": ["intermediate 1", "an intermediate with the bond whole, and no new group other than water on the metal, after the oxidant has split"], "is_a_saddle": true, "energy_kJ_per_mol": -28.6, "changing_bonds_ang": ["As–Br 2.60", "As–O 2.17", "O–H 1.57", "O–H 1.02"]}, {"between": ["the reactants' complex", "a side reaction's product"], "is_a_saddle": false, "energy_kJ_per_mol": 2.2, "changing_bonds_ang": ["As–Br 4.59"]}]}, "starts_in_the_search": 7167, "series": ["GaCl₂(H₂O) bound to an element of group V, in which what changes is the group that leaves", "GaCl₂(H₂O)–AsH₂ with each etchant"], "structures_ang": {"the separate cluster": ["O -0.804 1.261 0.125", "Ga 0.120 -0.333 -0.781", "Cl -1.582 -0.985 -2.074", "Cl 1.599 0.726 -2.089", "As 0.951 -1.825 0.935", "H -1.007 2.040 -0.424", "H -0.329 1.594 0.908", "H -0.405 -1.832 1.637", "H 1.458 -0.647 1.764"], "the reactants' complex": ["O 0.130 0.387 -0.810", "Ga 0.546 1.534 0.760", "Cl 2.478 2.427 0.052", "Cl -1.032 3.125 0.590", "As 0.474 0.130 2.737", "Br 1.709 -1.748 -0.896", "Br 3.086 -3.672 -0.922", "O 0.343 1.533 -3.144", "O -2.125 -0.820 -0.629", "O -1.721 -2.343 1.588", "H -0.792 -0.062 -0.760", "H 0.211 0.835 -1.715", "H 1.989 -0.006 2.822", "H 0.426 1.319 3.687", "H 1.235 1.413 -3.509", "H 0.238 2.495 -3.062", "H -2.849 -0.207 -0.427", "H -2.034 -1.396 0.175", "H -1.224 -3.149 1.372", "H -1.090 -1.793 2.092"], "saddle 1": ["O 0.252 0.535 -0.905", "Ga 0.551 1.611 0.714", "Cl 2.273 2.876 0.031", "Cl -1.271 2.930 0.786", "As 0.824 0.044 2.547", "Br 1.662 -2.541 -0.141", "Br 2.842 -4.460 -0.786", "O 0.260 1.830 -3.207", "O -1.842 -1.004 -0.799", "O -1.818 -2.132 1.687", "H -0.577 -0.048 -0.877", "H 0.254 1.030 -1.779", "H 2.316 0.296 2.713", "H 0.420 1.049 3.615", "H 1.168 1.985 -3.514", "H -0.118 2.718 -3.104", "H -2.659 -0.486 -0.865", "H -1.873 -1.430 0.096", "H -1.618 -3.081 1.670", "H -1.044 -1.724 2.120"], "intermediate 1": ["O 0.576 -1.315 -0.300", "Ga 0.422 0.665 -0.863", "Cl 0.376 2.944 -1.037", "Cl 1.893 0.219 -2.539", "As 2.512 1.233 0.945", "Br -1.307 -2.005 2.223", "Br 3.559 -0.529 2.196", "O -0.794 0.840 0.801", "O -2.857 -1.431 -0.695", "O -1.257 0.251 -1.847", "H 1.475 -1.685 -0.297", "H 0.125 -1.633 0.527", "H 2.233 2.146 2.120", "H 3.783 1.904 0.468", "H -1.893 -0.406 -1.392", "H -0.527 1.545 1.416", "H -2.503 -1.666 0.193", "H -0.963 0.032 1.358", "H -1.126 -0.067 -2.756", "H -3.729 -1.040 -0.522"], "saddle 2": ["O -0.406 0.037 1.370", "Ga 0.764 -1.041 0.120", "Cl 1.142 -2.443 1.855", "Cl 0.955 -2.526 -1.553", "As -2.510 -2.163 -0.451", "Br -4.353 -0.992 0.617", "Br -1.149 2.928 0.187", "O 2.399 0.018 0.115", "O -0.023 0.263 -1.270", "O 2.156 2.556 0.232", "H -0.658 0.975 1.144", "H -0.417 1.122 -0.960", "H -3.274 -3.476 -0.585", "H -2.899 -1.709 -1.856", "H 1.199 2.789 0.214", "H -0.154 0.012 2.309", "H -0.678 -0.141 -1.865", "H 2.300 1.046 0.156", "H 3.069 -0.238 0.773", "H 2.536 2.982 -0.553"], "the products' complex": ["O -0.231 -1.042 -1.894", "Ga 2.854 0.335 0.114", "Cl 3.020 1.157 -1.920", "Cl 2.275 1.903 1.570", "As -0.817 2.067 0.611", "Br -3.038 2.115 -0.458", "Br 4.795 -0.783 0.821", "O -2.312 -1.276 -0.080", "O -0.333 -1.195 1.871", "O 1.468 -0.977 0.040", "H -1.047 -1.133 -1.347", "H -0.312 -0.177 -2.326", "H -0.525 3.524 0.260", "H -0.145 1.564 -0.659", "H -2.938 -2.016 -0.131", "H -0.426 -0.340 2.323", "H 0.828 -1.047 0.835", "H -2.860 -0.471 -0.116", "H 0.859 -0.966 -0.783", "H -1.114 -1.241 1.269"]}, "run_times": ["search by a learned potential (OrbMol-v2) plus a model of solvation, 5 runs (11 to 20 atoms): 99 to 1,360 s each on 16 vCPUs (AMD EPYC, Intel Xeon).", "convergence of saddles, with the descents to their ends, by B3LYP-D4 in C-PCM water, in PySCF, 23 runs (20 atoms): 202 to 2,681 s each on 16 vCPUs (AMD EPYC, Intel Xeon).", "relaxation of the lowest candidates by B3LYP-D4 in C-PCM water, in PySCF, 7 runs (20 atoms): 422 to 3,495 s each on 16 vCPUs (AMD EPYC, Intel Xeon).", "vibrations by B3LYP-D4 in C-PCM water, in PySCF, 6 runs (20 atoms): 922 to 1,475 s each on 16 vCPUs (AMD EPYC).", "def2-TZVPD single points in PySCF, in four functionals in SMD water, and in ωB97M-V also in C-PCM and a vacuum, 9 runs (20 atoms): 463 to 633 s each on 8 vCPUs (AMD EPYC, Intel Xeon).", "search by a learned potential (OrbMol-v2) plus a model of solvation, 4 runs (2 to 9 atoms): 14 to 216 s each on 4 vCPUs (AMD EPYC).", "relaxation of the lowest candidates by B3LYP-D4 in C-PCM water, in PySCF, 5 runs (2 to 11 atoms): 15 to 268 s each on 4 vCPUs (AMD EPYC).", "vibrations by B3LYP-D4 in C-PCM water, in PySCF, 5 runs (2 to 11 atoms): 10 to 253 s each on 4 vCPUs (AMD EPYC).", "def2-TZVPD single points in PySCF, in four functionals in SMD water, and in ωB97M-V also in C-PCM and a vacuum, 5 runs (2 to 11 atoms): 29 to 150 s each on 4 vCPUs (AMD EPYC)."]}